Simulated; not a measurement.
{"formula": "RbGdFeO3", "space_group": "P2_1/m", "property": "Mössbauer parameters", "of": {"nucleus": "155Gd"}, "method": {"name": "r²SCAN", "program": "dft", "known_error": "In our tests its isomer shifts missed 17 measured ones by 0.02 mm/s on average, of a range of 0.7."}, "notes": ["The parameters are for atoms at rest. Velocities are for the γ ray of 86.5 keV. They are calculated without the U, on the structure and in the magnetic order that r²SCAN+U gave. The coupling is eQVzz, for the ground level's tabulated quadrupole moment Q of +1270 mb (Stone, IAEA, INDC(NDS)-0833, 2021).", "The isomer shift is against a source in SmPd₃, from the density at the nucleus by a straight line that is fitted to the measured shifts of 17 sites. Thirteen of those sites are in closely related silicides, and none is in an oxide. In our tests on three metals, Vzz was 0.4 to 1.6 times the measured one.", "Spin–orbit coupling is left out, which can move the gradients at and beside Gd. In our tests it moved some heavy elements' by next to nothing, and Bi's in Bi₂Se₃ by over half.", "The gradients are those of the magnetic state, whose order, uneven filling of the orbitals or slight distortion can give a site a gradient or an asymmetry that the structure's symmetry forbids.", "Where the asymmetry is near 1, the signs and Vzz's axis say little.", "The remaining notes are on the crystal's structure and ground state.", "In our tests on oxides, the gap in r²SCAN with a U missed measured ones by 0.5 eV on average, and was about as often too wide as too narrow.", "r²SCAN+U can choose the wrong magnetic order, or give one to a crystal that really has none.", "With a U, an order of the d orbitals can distort a crystal far more than it really does."], "caution": "The crystal's structure or ground state is in some doubt; see the notes after the results.", "structure": {"cell": {"a": 3.578, "b": 9.343, "c": 6.636, "beta": 105.52}, "sites": [["Rb", "2e", 0.2565, 0.25, 0.5174], ["Gd", "2a", 0, 0, 0], ["Fe", "2e", 0.5301, 0.25, 0.0536], ["O", "2e", 0.9434, 0.25, 0.8978], ["O", "4f", 0.3981, 0.569, 0.7919]], "relaxed_in": "r²SCAN+U (U = 2.5 eV on Fe)", "starting_structure": "a calculated one from the Open Quantum Materials Database"}, "values": {"sites": {"Gd": {"isomer_shift_mm_per_s": 0.54, "quadrupole_coupling_mm_per_s": 8.86, "Vzz_1e21_V_per_m2": 20.1, "asymmetry": 0.98}}}, "ground_state": {"method": "r²SCAN+U", "program": "dft", "energy_above_hull_meV_per_atom": 186, "magnetic_order": "antiferromagnetic", "kind_of_order_is_decided_in_this_method": false}, "notes_on_the_results": {"notes": ["At Gd the asymmetry is so near 1 that the quadrupole coupling and Vzz have no sign.", "No hyperfine field is given, since in our tests at Eu and Gd its contact part was 3 to 8 times the whole measured field.", "The remaining notes are on the crystal's structure and ground state.", "The crystal's structure is within 0.1 Å of space group Cmcm.", "The crystal's relaxation began in space group Cmcm with 12 atoms in the primitive cell, and didn't keep that symmetry.", "Started from a learned potential's guess instead, DFT relaxes the crystal into another form, with space group Cmcm and 18.02 Å³ per atom, which is 50 meV per atom lower, and which the energy above the hull doesn't count.", "The lowest calculated mixture of competing phases rests on the fitted energy of Fe, with which that metal's compounds are usually off by 0.1 eV for each of its atoms, and seldom by over 0.3. Alloys and other metal-rich compounds of Fe are left out in r²SCAN+U, and one of them might lower the mixture.", "The electrons with a U may settle in several states, and this is the lowest that a search found in this cell."]}, "run_times": {"this_property": ["r²SCAN single point (24 atoms, 24 k-points, spin-polarised): 96 s on 4 vCPUs (Intel Xeon).", "r²SCAN single point (24 atoms, 100 k-points, spin-polarised): 2.5 min on 16 vCPUs (Intel Xeon).", "r²SCAN single point with electric field gradients (24 atoms, 100 k-points, spin-polarised): 1.8 min on 16 vCPUs (Intel Xeon).", "Together these used 75 vCPU-minutes."]}}